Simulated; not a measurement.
{"formula": "TiOF2", "space_group": "C222_1", "property": "lattice thermal conductivity", "of": {"temperature_K": 300}, "method": {"name": "the phonons' Boltzmann equation with three-phonon, four-phonon and isotope scattering, and wave-like tunnelling between branches, on forces from r²SCAN+rVV10", "program": "The DFT code, phono3py 4.13 and FourPhonon 1.3, with our own scripts for the force constants", "known_error": "In our test of r²SCAN near 300 K on 44 crystals that are bonded in three dimensions, it lay typically 13% above single crystals' measured values and 50% above polycrystals', and one in ten was off by a factor of 2."}, "notes": ["The crystal is taken as perfectly ordered, and any mixing of its elements on one kind of site, as in a solid solution, would usually lower the conductivity, and greatly if their masses differ widely.", "The conductivity is a mean over directions, for the perfect lattice as it is at 0 K, whether or not that survives to this temperature.", "The force constants were fitted to the forces in 86 randomly displaced supercells, with Born charges found by perturbation theory with r²SCAN.", "The strongest bonds set the cubic forces' share, which says little of a loosely held atom.", "The carriers' medians are weighted by the heat that each mode carries, and that of the free path needn't be the product of the other two. These medians follow whichever modes still carry the heat, so more scattering can raise them.", "The carriers' speed along a direction is only its part that way, and the figures that name no direction are of the mean.", "Branches are counted from the lowest at each wavevector.", "The phonons' mesh has 450 wavevectors, and a listed mode's share of the heat is that of all its equivalent wavevectors together. The modes nearest Γ also stand for the longer waves that the mesh misses, so their shares, and those of the lowest frequencies, depend on the mesh.", "Tunnelling between branches is in the conductivity, and is left out of the shares of the heat and of the medians.", "An element's sites are numbered in the order in which the structure lists them.", "Wavevectors q are in the reciprocal axes of the conventional cell.", "The remaining notes are on the crystal's structure and ground state.", "In a wide-gap oxide of Ti, V, Nb, Ta, Mo or W, the gap in r²SCAN+rVV10 is typically 0 to 15% below the measured edge of absorption, by our tests."], "caution": "The crystal's structure or ground state is in some doubt; see the notes after the results.", "structure": {"cell": {"a": 4.913, "b": 8.72, "c": 9.029}, "sites": [["Ti", "8c", 0.2228, 0.1548, 0.3774], ["O", "4a", 0.6933, 0, 0], ["O", "4b", 0, 0.6515, 0.25], ["F", "4b", 0, 0.0202, 0.25], ["F", "4b", 0, 0.2958, 0.25], ["F", "8c", 0.1315, 0.1848, 0.9941]], "relaxed_in": "r²SCAN+rVV10", "starting_structure": "a calculated one from the Materials Project"}, "values": {"conductivity_W_per_m_K": 4.7, "conductivity_by_axis_W_per_m_K": {"a": 4.6, "b": 2.8, "c": 6.7}, "isotopically_pure_conductivity_W_per_m_K": 4.7, "conductivity_in_100_nm_grains_W_per_m_K": 3.7, "conductivity_by_axis_within_one_100_nm_grain_W_per_m_K": {"a": 3.8, "b": 2.0, "c": 5.4}, "frequency_below_which_heat_is_carried_in_100_nm_grains_cm-1": {"50%": 85, "90%": 522}, "percent_of_heat_by_the_lowest_three_branches_in_100_nm_grains": 56, "lattice_thermal_diffusivity_mm2_per_s": 1.8, "isochoric_heat_capacity_MJ_per_m3_K": 2.67, "heat_carriers": {"median_free_path_nm": 19, "median_speed_km_per_s": 2.8, "median_lifetime_ps": 5.5, "percent_of_heat_capacity_that_carries_half_the_heat": 1.2}, "heat_carriers_along_the_best_direction": {"median_speed_km_per_s": 2.8, "median_lifetime_ps": 4.9, "percent_of_heat_capacity_that_carries_half_the_heat": 0.75}, "heat_carriers_along_the_worst_direction": {"median_speed_km_per_s": 1.9, "median_lifetime_ps": 11, "percent_of_heat_capacity_that_carries_half_the_heat": 0.3}, "frequency_below_which_heat_is_carried_cm-1": {"50%": 70, "90%": 326}, "percent_of_heat_by_frequency_cm-1": {"0 to 100": 69, "100 to 200": 16, "200 to 300": 5, "300 to 400": 2, "400 to 500": 1, "500 to 600": 1, "600 to 700": 2, "700 to 800": 4, "over 800": 2}, "percent_of_heat_by_branch": {"1": 24, "2": 20, "3": 21, "4": 9, "5": 5, "6": 1, "7 to 48": 20}, "modes_that_carry_the_most_heat": [{"branch": 3, "at": "q = (0, 0, 1/5)", "equivalent_wavevectors": 2, "frequency_cm-1": 52, "speed_km_per_s": 6.4, "lifetime_ps": 19, "percent_of_heat": 3.3}, {"branch": 3, "at": "q = (0, 1/5, 0)", "equivalent_wavevectors": 2, "frequency_cm-1": 30, "speed_km_per_s": 3.9, "lifetime_ps": 40, "percent_of_heat": 2.6}, {"branch": 2, "at": "q = (1/9, 0, 1/5)", "equivalent_wavevectors": 4, "frequency_cm-1": 37, "speed_km_per_s": 3.4, "lifetime_ps": 28, "percent_of_heat": 2.4}, {"branch": 3, "at": "q = (0, 1/5, 1/5)", "equivalent_wavevectors": 4, "frequency_cm-1": 60, "speed_km_per_s": 5.4, "lifetime_ps": 10, "percent_of_heat": 2.3}, {"branch": 2, "at": "q = (1/9, 1/5, 1/5)", "equivalent_wavevectors": 8, "frequency_cm-1": 42, "speed_km_per_s": 3.2, "lifetime_ps": 16, "percent_of_heat": 2.1}, {"branch": 3, "at": "q = (1/9, 1/5, 0)", "equivalent_wavevectors": 4, "frequency_cm-1": 54, "speed_km_per_s": 5.4, "lifetime_ps": 9.0, "percent_of_heat": 1.9}, {"branch": 1, "at": "q = (1/9, 1/5, 1/5)", "equivalent_wavevectors": 8, "frequency_cm-1": 35, "speed_km_per_s": 2.8, "lifetime_ps": 19, "percent_of_heat": 1.9}, {"branch": 1, "at": "q = (0, 1/5, 1/5)", "equivalent_wavevectors": 4, "frequency_cm-1": 28, "speed_km_per_s": 2.7, "lifetime_ps": 32, "percent_of_heat": 1.8}], "heat_capacity_weighted_anharmonic_linewidth_percent_of_frequency": 2.9, "cubic_forces_at_classical_thermal_displacements_percent_of_harmonic": 16, "four_phonon_percent_of_heat_carrying_phonons_scattering": 8, "tunnelling_percent_of_conductivity": 13}, "ground_state": {"method": "r²SCAN+rVV10", "program": "dft", "energy_above_hull_meV_per_atom": 16, "magnetic_order": "none"}, "notes_on_the_results": {"notes": ["The conductivity would be 8% higher without four-phonon scattering, and unchanged in the relaxation-time approximation.", "Our own correction for the longest sound waves, which phono3py's mesh samples poorly, gives 12% of the conductivity.", "The grains' walls are taken to scatter every phonon. The conductivity in grains includes 0.60 W/(m K) of tunnelling, which was calculated again with the walls' scattering added to the modes' widths. The values by axis within one grain include tunnelling.", "Tunnelling isn't calculated again for the mean values without four-phonon scattering and with one isotope of each element, but is held at 0.60 W/(m K).", "By the fitted force constants, the lowest optical mode at Γ is 73 cm⁻¹, moving the atoms mostly along b, with 43% of its kinetic energy on Ti, 39% on F (32% on F3) and 18% on O (17% on O1); and the lowest mode of the waves that double the cell, at q = (0, 0, 1/2), is 50 cm⁻¹, moving the atoms mostly along b, with 46% of its kinetic energy on Ti, 38% on F (24% on F3) and 15% on O (10% on O1). A mode can be low because its atoms are heavy, so these shares needn't show which atom is held most loosely.", "A separate calculation of its harmonic spectrum, by frozen waves, found no imaginary mode at its own wavevectors.", "The remaining notes are on the crystal's structure and ground state.", "The crystal's relaxation began in space group P2_1 with 16 atoms in the primitive cell, and ended within 0.03 Å of the higher symmetry of space group C222_1.", "The crystal's strongest bonds, judged by their lengths, formed layers before its relaxation, and now form a three-dimensional network.", "The crystal lies 16 meV per atom above another structure of this formula, one from our own calculations in space group P3_121."]}, "run_times": {"this_property": ["Drawing of randomly displaced supercells: 2 s on 4 vCPUs (Intel Xeon).", "r²SCAN+rVV10 single point, 84 runs: from 6 s (48 atoms, 2×2×2 k-mesh) to 35 s (80 atoms, 6 k-points) on 16 vCPUs, summing to 14 min.", "r²SCAN+rVV10 single point, 6 runs (48 atoms, 6 k-points): 13 to 16 s each on 4 vCPUs (Intel Xeon), summing to 87 s.", "r²SCAN DFPT permittivity and Born charges with their ground state (16 atoms, 48 k-points, further k-points of its own for the field's response): 13 s on 16 vCPUs (Intel Xeon).", "phono3py and FourPhonon, phonon Boltzmann transport with three-phonon scattering and randomly sampled four-phonon processes, after a fit of force constants to given forces (16 atoms, 450 three-phonon q-points): 4.2 min on 16 vCPUs (AMD EPYC).", "Together these used 5.0 vCPU-hours."]}}